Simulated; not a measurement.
{"formula": "Ca4PtIn", "space_group": "C2/c", "property": "relaxed structure and formation energy", "method": {"name": "r²SCAN", "program": "dft", "known_error": "On alloys and other crystals with few anions or none in our tests, it missed measured formation enthalpies by 0.05 eV per atom and volumes by 1.5% on average. Its competing phases and elements may have used any of our builds. Put on one zero, their energies agreed within 0.13 meV per atom in nine of ten, but about one magnetic run in fifty ended in another state."}, "notes": ["A learned potential took the relaxation's first steps, and DFT finished it. No distortion of lower symmetry was looked for, except any that an order of spins or orbitals brings, so the crystal may be unstable against one.", "The values with spin–orbit coupling rest on a further run, with no atom moved. All the others leave it out.", "The hull is built from a list of measured and predicted phases of these elements, in the same method. Most of those were relaxed by a learned potential and then loosely by DFT, which in a few left the potential's cell as it was.", "In our tests the cohesive energies of 22 transition metals missed by 0.4 eV per atom on average, and a compound carries its elements' errors in proportion.", "The states at the Fermi level are averaged over about 0.1 eV.", "A label such as Ca1 counts that element's sites, in the structure's order.", "The formation energy is relative to fcc Ca, fcc Pt and tetragonal In.", "Our list of phases has no other structure of this formula, so none was compared."], "structure": {"cell": {"a": 9.146, "b": 13.954, "c": 6.032, "beta": 110.63}, "sites": [["Ca", "8f", 0.1151, 0.17, 0.062], ["Ca", "8f", 0.2099, 0.4293, 0.3517], ["Pt", "4e", 0, 0.0012, 0.25], ["In", "4e", 0, 0.6322, 0.25]], "relaxed_in": "r²SCAN", "before_relaxation": {"source": "a calculated one from the Alexandria database", "space_group": "C2/c", "cell": {"a": 9.184, "b": 13.964, "c": 6.031, "beta": 110.36}, "sites": [["Ca", "8f", 0.115, 0.1709, 0.0627], ["Ca", "8f", 0.2105, 0.4278, 0.3512], ["Pt", "4e", 0, 0.0007, 0.25], ["In", "4e", 0, 0.631, 0.25]]}}, "values": {"formation_energy_eV_per_atom": -0.604, "energy_above_hull_meV_per_atom": 57, "cohesive_energy_eV_per_atom": 3.34, "band_gap_eV": 0.0, "states_at_fermi_level_per_eV_per_atom": 0.62, "unenhanced_sommerfeld_coefficient_mJ_per_K2_per_mol_of_atoms": 1.47, "density_g_per_cm3": 4.34, "volume_Å3_per_atom": 30.02, "magnetic_order": "none", "formation_energy_with_spin_orbit_eV_per_atom": -0.595, "band_gap_with_spin_orbit_eV": 0.0, "states_at_fermi_level_with_spin_orbit_per_eV_per_atom": 0.55, "dimensions_of_bonding": 3, "is_polar": false, "nearest_neighbours_Å": {"Ca–Pt": 2.96, "Ca–In": 3.3}, "neighbours": {"Ca1": "2 Pt at 2.96 and 2.99 Å (61° apart), 2 In at 3.30 and 3.34 Å and 7 Ca at 3.60 to 3.74 Å", "Ca2": "2 Pt at 3.04 and 3.09 Å, 3 In (1 at 3.35, 1 at 3.56 and 1 at 3.67 Å) and 7 Ca at 3.60 to 3.74 Å", "Pt": "8 Ca at 2.96 to 3.09 Å and 2 Pt at 3.02 Å", "In": "10 Ca at 3.30 to 3.67 Å"}, "lowest_mixture_of_other_formulas": [{"formula": "Ca5Pt2In", "space_group": "I4/mcm", "share_of_atoms": 0.571, "formation_energy_eV_per_atom": -0.791, "structure_is_by_analogy": true}, {"formula": "Ca8In3", "space_group": "P-1", "share_of_atoms": 0.349, "formation_energy_eV_per_atom": -0.423, "structure_is_from": "the Materials Project"}, {"formula": "Ca7Pt3", "space_group": "Pnma", "share_of_atoms": 0.079, "formation_energy_eV_per_atom": -0.769, "structure_is_by_analogy": true}], "energy_above_that_mixture_meV_per_atom": 57}, "notes_on_the_results": {"notes": ["No moments survive from a start with parallel spins."]}, "run_times": {"relaxation_and_ground_state": ["The learned potential PET-MAD, first guess at the structure, which DFT may not use (12 atoms): 12 s on 4 vCPUs (AMD EPYC).", "r²SCAN single point, 2 runs (12 atoms): 19 s (96 k-points, light settings) and 34 s (24 k-points, spin-polarised) on 4 vCPUs (AMD EPYC).", "r²SCAN single point, 2 runs (12 atoms): 12 s (96 k-points, spin-polarised, light settings) and 16 s (288 k-points) on 16 vCPUs (AMD EPYC).", "r²SCAN relaxation (12 atoms, 120 k-points, 6 steps): 20 s on 16 vCPUs (AMD EPYC).", "r²SCAN single point with band energies (12 atoms, 147 k-points, bands at 188 k-points): 29 s on 16 vCPUs (AMD EPYC).", "r²SCAN single point with density of states (12 atoms, 75 k-points, 600-point k-mesh for the density of states): 21 s on 16 vCPUs (AMD EPYC).", "r²SCAN+SOC single point with density of states (12 atoms, 75 k-points, 600-point k-mesh for the density of states): 86 s on 16 vCPUs (AMD EPYC).", "Together these used 53 vCPU-minutes."]}}